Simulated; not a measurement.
{"formula": "GeSb2Te4", "space_group": "R3m", "property": "point defect", "of": {"defect": "Ge vacancy"}, "method": {"name": "r²SCAN+rVV10 supercell at one k-point, searched from several starting structures in PBEsol, corrected for its size, and set against HSE06's band edges", "program": "VASP 6.6.1, with our DFT code for the band edges and the permittivity, and pydefect 0.10.1 for the correction", "known_error": "This sort of defect wasn't checked systematically, but donors' levels deeper than 0.1 eV were 0.4 eV from measured ones on average, and anion vacancies' 0.6 eV; formation energies were 0.5 eV off for Schottky and Frenkel pairs, nearly all in halides, and a like calculation of neutral oxygen vacancies was 0.8 eV off."}, "notes": ["At a charge of 0 or above, the vacancy's holes can bond the anions around it in many ways. So further starting structures brought those anions together, or moved one towards the empty site. The most promising new structures, if any, were also relaxed in r²SCAN+rVV10, and count where it finds them clearly lower. A still lower one isn't ruled out.", "The remaining notes are on the crystal's structure and ground state.", "Without spin–orbit coupling, a narrow gap in r²SCAN+rVV10 of a compound of Sb, Te, Hg or Tl can be too wide as well as too narrow.", "With spin–orbit coupling a gap in r²SCAN+rVV10 is usually too narrow, so it needn't be nearer the real one than the gap without."], "caution": "Some of these results are doubtful; see the notes after them.", "values": {"host_band_gap_eV": 0.4, "stable_charges": [0, -1, -2], "further_charges_may_be_stable": true, "transition_levels": [{"charges": "0/-1", "above_valence_band_eV": 0.0, "below_conduction_band_eV": 0.4, "kind": "shallow acceptor"}, {"charges": "-1/-2", "above_valence_band_eV": 0.0, "below_conduction_band_eV": 0.4, "kind": "shallow acceptor"}], "formation_energy_with_fermi_level_at_valence_band_top_eV": {"0": 0.57, "-1": 0.57, "-2": 0.58}, "formation_energy_with_fermi_level_in_mid_gap_eV": 0.18, "growth_for_these_energies": {"favours_the_defect": "most", "chemical_potentials_from_elements_at_0_K_eV": {"Ge": 0.0}, "in_equilibrium_with": ["the phases into which the crystal would decompose, in its place", "elemental Ge"]}}, "structure": {"cell": {"a": 4.243, "c": 41.948}, "sites": [["Ge", "3a", 0, 0, 0], ["Sb", "3a", 0, 0, 0.1452], ["Sb", "3a", 0, 0, 0.5739], ["Te", "3a", 0, 0, 0.2821], ["Te", "3a", 0, 0, 0.4379], ["Te", "3a", 0, 0, 0.7], ["Te", "3a", 0, 0, 0.8603]], "relaxed_in": "r²SCAN+rVV10", "starting_structure": "a calculated one from the Materials Project"}, "ground_state": {"method": "r²SCAN+rVV10", "program": "our DFT code", "energy_above_hull_meV_per_atom": 15, "magnetic_order": "none"}, "notes_on_the_results": {"notes": ["Charges from +2 to −2 were calculated, in a supercell of 49 atoms whose images lie 11.2 Å apart. There, at one mean-value k-point, away from Γ, VASP relaxed 23 defect structures with PBEsol, and then, with r²SCAN+rVV10, the best at each charge that the defect held. A relaxation stops, often at its first step in the second functional, once it is predicted to gain under 4 meV more in the first or 8 meV in the second, and that gain is counted. One that runs out of steps may have up to 50 meV left. The size correction (after Kumagai and Oba) uses a static permittivity of 34 to 156 by axis, from our DFT code's perturbation theory with r²SCAN. That functional gives this crystal a direct gap of only 0.25 eV, so the permittivity is a rough one, from a coarse k-mesh that avoids the points of high symmetry.", "Aligned by the mean electrostatic potential, HSE06's valence-band top lies 0.05 eV below r²SCAN+rVV10's, and its conduction-band bottom 0.07 eV above r²SCAN+rVV10's, whose gap is 0.28 eV with the supercell's settings. Spin–orbit coupling is left out, and may narrow that gap by up to a few tenths of an eV. Unless it is said below, a deep level stays put while those edges move, so its depth changes by that edge's shift.", "The level (0/−1) is shallow: no deeper state of its hole was found by a search that began in PBEsol, and a hydrogen-like model with a calculated band mass of 0.24 free-electron masses binds it by under 0.01 eV. The level (−1/−2) is shallow: no deeper state of its hole was found by a search that began in PBEsol, and a hydrogen-like model with a calculated band mass of 0.24 free-electron masses binds it by under 0.01 eV.", "At a charge of −2, its 6 nearest Te (at first 2.82 to 3.26 Å away) move about 0.05 Å inwards.", "These energies put the crystal 15 meV per atom above its competing phases of other formulas, which is within the functional's error, so it is taken as level with them, which narrows the chemical potentials' range or fixes them.", "With the Fermi level at the valence-band top, Sb on Ge's site and a distant vacancy of Sb together cost 0.9 eV less, so there this vacancy may turn into such a pair.", "With the Fermi level at the valence-band top, the formation energy is 1.64 eV at a charge of +2. By these runs that charge is never stable, and in a larger cell the defect may not keep it.", "With the Fermi level less than 0.11 eV below the conduction-band bottom its energy is below zero, so it would form until it had pushed the Fermi level back.", "The remaining notes are on the crystal's structure and ground state.", "Another structure of this formula, one from Alexandria in space group R-3m, lies 7 meV per atom below the crystal."]}, "run_times": {"this_property": ["Our DFT code, r²SCAN single point, 2 runs (7 atoms): 5 s (49 k-points) and 8 s (196 k-points) on 4 vCPUs (AMD EPYC 9R45).", "Our DFT code, r²SCAN single point with band energies, 4 runs (7 atoms): from 6 s (121 k-points, bands at 3 k-points) to 14 s (121 k-points, bands at 88 k-points) on 4 vCPUs, summing to 39 s.", "Our DFT code, HSE06 single point with band energies, 2 runs (7 atoms, 100 k-points, bands at 3 k-points): 74 to 80 s each on 16 vCPUs (AMD EPYC).", "Our DFT code, r²SCAN DFPT permittivity and Born charges with their ground state (7 atoms, 49 k-points): 4.8 min on 4 vCPUs (Intel Xeon 6975P-C).", "Our DFT code, r²SCAN DFPT Γ-point phonons with their ground state (7 atoms, 49 k-points): 14 min on 4 vCPUs (AMD EPYC 9R45).", "pydefect, finite-size charge corrections, 18 runs: 2 to 4 s each on 4 vCPUs, summing to 43 s.", "Its runs, timed or not, include those on the perfect crystal, and any on an element, but not those behind its hull of competing phases."]}}